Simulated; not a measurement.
{"reaction": "SiCl3(OtBu) → SiCl3(OH) + Me2C=CH2", "what": "Loss of an alkene from OtBu in (tert-butoxy)trichlorosilane, in the gas", "ligands": {"OtBu": "tert-butoxo", "OH": "hydroxo"}, "about": "Each species is calculated as one uncharged molecule in vacuum, in its lowest form found, whatever its form in a real solid, liquid or vapour. Molecules are chosen to fill series, and some have never been made.", "series": ["Loss of an alkene from OtBu in MCl3(OtBu), in the gas", "Loss of an alkene from X in SiCl3X, in the gas", "Loss of an alkene from OtBu in Si(OtBu)Z3, in the gas"], "method": {"program": "The DFT code, in Gaussian basis sets, with all electrons and scalar relativity (X2C).", "structures": "Shapes, conformers and spins were searched with the learned potential OrbMol-v2. The lowest few of each spin were then relaxed in PBE0-D3(BJ), which also gave the harmonic vibrations. That used x2c-TZVPPall on C and H, and the energies' basis on other atoms.", "energies": "Single points on those structures, each with a search for lower electronic states, in x2c-TZVPPall (quadruple zeta from K on) with added diffuse functions, and with no counterpoise correction. Open shells are unrestricted, and so is a singlet where that lowers it. Each species has the spin that is lowest in ωB97M-V, which is the main method. ωB97M(2) is a double hybrid.", "CCSD(T)": "On restricted Hartree–Fock orbitals, in x2c-TZVPPall, plus MP2's change on going to x2c-QZVPPall with added diffuse functions. Hf to Hg instead have cc-pwCVTZ-PP and cc-pwCVQZ-PP, with core potentials. The valence is correlated, with any shells just under it, and the rest is frozen. It isn't extrapolated to a complete basis.", "thermal_terms": "An ideal gas at 1 bar, of rigid rotors with PBE0-D3(BJ)'s unscaled harmonic vibrations. The entropy of modes under about 100 cm⁻¹ is damped by Grimme's formula. Only one conformer counts, so entropies and free energies of floppy molecules are rough. All the methods share these terms, and the spin–orbit shift.", "charges_and_bond_orders": "Intrinsic charges and spin populations come from the DFT code's own form of intrinsic atomic orbitals, and bond orders are Wiberg–Mayer indices in similar orbitals.", "spin_orbit_coupling": "Only degenerate radicals' first-order lowering is counted, from their PBE0 orbitals, or for a free atom from the DFT code's built-in PBE atom."}, "check_against_measurements": "This kind of step is unchecked, as the check had no such case. On 16 measured enthalpies of reductive elimination (of H2, CH4, SiH4 or a halogen, mostly from groups 13 and 14), ωB97M-V is off by a mean of 11 kJ/mol (3.7%), and passes the marks that were set beforehand.", "check_of_the_search": "Of 139 random reactions that were searched again, with 2.5 times the effort and other random starts, 0 of 263 species and 2 of 32 saddles came out over 4 kJ/mol lower. The largest fall in a barrier was 41 kJ/mol (13%). The reaction enthalpies moved by a mean of 0.1 kJ/mol (0.04%). That leaves out 1 whose repeat hadn't ended.", "products_less_reactants": {"enthalpy_at_298_K_kJ_per_mol": {"ωB97M-V": 67.6, "PBE0-D3(BJ)": 70.6, "r²SCAN-D4": 66.5, "ωB97M(2)": 68.9, "CCSD(T)": 64.3}, "agreement": "The 5 values agree on its sign. They span 6 kJ/mol, or 9% of ωB97M-V's.", "its_parts_kJ_per_mol": {"ωB97M-V electronic energy": 77.8, "spin–orbit shift": 0.0, "PBE0-D3(BJ) zero-point energy": -12.6, "heating to 298 K": 2.3}, "PBE0-D3(BJ)_entropy_at_298_K_J_per_mol_K": 186, "ωB97M-V_Gibbs_energy_at_1_bar_kJ_per_mol": {"298 K": 12, "500 K": -28, "700 K": -67}, "D3(BJ)_dispersion's_part_of_PBE0's_value_kJ_per_mol": 18.1}, "barrier": {"path": "One step, in the reactant's spin, in which a hydrogen moves from the alkyl group's second carbon to the ligand's donor atom, whose bond to that group breaks. No other mechanism was searched, and one may be faster.", "search": "It's the lowest found in 16 tries with the learned potential OrbMol-v2, refined in PBE0-D3(BJ). Only the potential's own saddle, which lies close by, was followed downhill to both sides.", "check_against_measurements": "This kind of step is unchecked, as the check had no such case. A check on 9 measured activation energies (of β-hydride elimination from alkyls of B, Al and Ga, and of the decay of SiH4, Si2H6 and GeH4) missed its marks, as only 5 gave a saddle in PBE0. With ωB97M-V added for such saddles, 9 of the same cases give one, and ωB97M-V is off by a mean of 10 kJ/mol (6.3%), and most on Si2H6, whose saddle lies under its products. Its changes between like molecules are 83% off, and too few are clear for a verdict.", "from_the_separate_reactants_to_the_saddle_without_tunnelling": {"enthalpy_at_298_K_kJ_per_mol": {"ωB97M-V": 190.3, "PBE0-D3(BJ)": 185.4, "r²SCAN-D4": 170.2, "ωB97M(2)": 195.1, "CCSD(T)": 202.9}, "agreement": "The 5 values agree on its sign. They span 33 kJ/mol, or 17% of ωB97M-V's.", "its_parts_kJ_per_mol": {"ωB97M-V electronic energy": 207.1, "spin–orbit shift": 0.0, "PBE0-D3(BJ) zero-point energy": -18.6, "heating to 298 K": 1.9}, "PBE0-D3(BJ)_entropy_at_298_K_J_per_mol_K": 18, "ωB97M-V_Gibbs_energy_at_1_bar_kJ_per_mol": {"298 K": 185, "500 K": 182, "700 K": 180}, "D3(BJ)_dispersion's_part_of_PBE0's_value_kJ_per_mol": 0.7}, "saddle_in_PBE0-D3(BJ)": {"imaginary_wavenumber_cm⁻¹": 880, "breaking": [{"bond": "C–H", "length_Å": 1.197, "order": 0.58}, {"bond": "O–C", "length_Å": 2.365, "order": 0.13}], "forming": [{"bond": "O–H", "length_Å": 1.55, "order": 0.17}], "moving_hydrogen's_intrinsic_charge_e": 0.33, "centre's_intrinsic_charge_e": 1.3, "atoms_Å": "Si 0.000 0.000 0.000; Cl 1.500 1.430 -0.018; Cl -1.500 0.717 -1.192; Cl -0.736 0.027 1.929; C 2.588 -1.815 1.698; C 2.488 -2.514 0.406; C 3.331 -2.056 -0.710; C 1.675 -3.659 0.277; O 0.576 -1.390 -0.414; H 1.721 -1.999 2.329; H 3.469 -2.233 2.204; H 2.748 -0.745 1.573; H 2.996 -2.456 -1.663; H 4.343 -2.437 -0.512; H 3.382 -0.969 -0.748; H 0.836 -2.878 -0.071; H 1.871 -4.318 -0.562; H 1.329 -4.130 1.191"}}, "rates": {"method": "Transition-state theory for this one path, with no tunnelling or recrossing. It's capped where the step or its reverse would outrun the collisions of hard spheres 5 Å across. It's the forward rate alone, in the high-pressure limit, so a small molecule at a reactor's pressure can be far slower, and a surface far faster. The rates aren't checked against measurements, and an error of 10 kJ/mol changes one 8-fold at 300 °C. The methods share their entropies, whose error can be tenfold too, and isn't in the spread.", "200 °C": {"log10_of_the_rate_per_s": {"ωB97M-V": -7.2, "PBE0-D3(BJ)": -6.6, "r²SCAN-D4": -4.9, "ωB97M(2)": -7.7, "CCSD(T)": -8.6}, "spread_across_methods_in_powers_of_ten": 3.6, "in_ωB97M-V": {"set_by": "the saddle", "ΔH_kJ_per_mol": 191, "log10_of_the_prefactor_of_exp(−ΔH/RT)_per_s": 13.9}}, "300 °C": {"log10_of_the_rate_per_s": {"ωB97M-V": -3.5, "PBE0-D3(BJ)": -3.0, "r²SCAN-D4": -1.6, "ωB97M(2)": -3.9, "CCSD(T)": -4.6}, "spread_across_methods_in_powers_of_ten": 3.0, "in_ωB97M-V": {"set_by": "the saddle", "ΔH_kJ_per_mol": 191, "log10_of_the_prefactor_of_exp(−ΔH/RT)_per_s": 13.9}}, "400 °C": {"log10_of_the_rate_per_s": {"ωB97M-V": -0.8, "PBE0-D3(BJ)": -0.5, "r²SCAN-D4": 0.7, "ωB97M(2)": -1.2, "CCSD(T)": -1.8}, "spread_across_methods_in_powers_of_ten": 2.5, "in_ωB97M-V": {"set_by": "the saddle", "ΔH_kJ_per_mol": 191, "log10_of_the_prefactor_of_exp(−ΔH/RT)_per_s": 14.0}}}, "species": [{"species": "SiCl3(OtBu)", "name": "(tert-butoxy)trichlorosilane", "formula": "C4H9Cl3OSi", "spin": "singlet", "starts_relaxed": {"by the learned potential": 24, "by DFT, until clearly higher": 3}, "in_PBE0-D3(BJ)": {"bonds_to_the_centre": [{"ligand": "Cl", "count": 2, "distances_Å": {"Si–Cl": 2.039}, "bond_order": 0.86, "relaxed_force_constant_N_per_m": 283, "ligand's_intrinsic_charge_e": -0.32}, {"ligand": "Cl", "count": 1, "distances_Å": {"Si–Cl": 2.025}, "bond_order": 0.91, "relaxed_force_constant_N_per_m": 304, "ligand's_intrinsic_charge_e": -0.29}, {"ligand": "OtBu", "count": 1, "distances_Å": {"Si–O": 1.596}, "bond_order": 0.84, "relaxed_force_constant_N_per_m": 537, "ligand's_intrinsic_charge_e": -0.39}], "angles_degrees": {"Cl–Si–Cl": [107, 108, 109], "Cl–Si–O": [107, 112, 113]}, "centre's_charge_e": {"intrinsic": 1.31, "Bader": 3.06}, "dipole_moment_D": 2.78, "highest_filled_level_eV": -8.73, "orbital_gap_eV": 8.34, "zero_point_energy_kJ_per_mol": 347.8, "entropy_at_298_K_J_per_mol_K": 455, "strongest_harmonic_infrared_bands_[cm⁻¹,km/mol]": [[596, 184], [618, 196], [1117, 437], [1210, 143], [3146, 75]], "atoms_Å": "Si 0.000 0.000 0.000; Cl -0.632 1.088 -1.605; Cl -1.519 -0.018 1.356; Cl 0.341 -1.903 -0.600; C 2.890 1.550 2.105; C 1.890 1.835 1.001; C 2.575 2.430 -0.216; C 0.774 2.735 1.501; O 1.366 0.543 0.621; H 3.363 2.477 2.434; H 2.392 1.091 2.960; H 3.664 0.871 1.749; H 1.856 2.615 -1.015; H 3.049 3.376 0.047; H 3.341 1.749 -0.588; H 0.037 2.923 0.718; H 1.187 3.696 1.808; H 0.269 2.289 2.358"}}, {"species": "SiCl3(OH)", "name": "trichloro(hydroxy)silane", "formula": "HCl3OSi", "spin": "singlet", "starts_relaxed": {"by the learned potential": 24, "by DFT, until clearly higher": 3}, "in_PBE0-D3(BJ)": {"bonds_to_the_centre": [{"ligand": "Cl", "count": 2, "distances_Å": {"Si–Cl": 2.031}, "bond_order": 0.89, "relaxed_force_constant_N_per_m": 295, "ligand's_intrinsic_charge_e": -0.31}, {"ligand": "Cl", "count": 1, "distances_Å": {"Si–Cl": 2.017}, "bond_order": 0.92, "relaxed_force_constant_N_per_m": 316, "ligand's_intrinsic_charge_e": -0.29}, {"ligand": "OH", "count": 1, "distances_Å": {"Si–O": 1.616}, "bond_order": 0.81, "relaxed_force_constant_N_per_m": 520, "ligand's_intrinsic_charge_e": -0.42}], "angles_degrees": {"Cl–Si–Cl": [108, 110], "Cl–Si–O": [107, 111]}, "centre's_charge_e": {"intrinsic": 1.33, "Bader": 3.06}, "dipole_moment_D": 1.58, "highest_filled_level_eV": -9.34, "orbital_gap_eV": 8.69, "zero_point_energy_kJ_per_mol": 51.9, "entropy_at_298_K_J_per_mol_K": 352, "strongest_harmonic_infrared_bands_[cm⁻¹,km/mol]": [[287, 39], [611, 393], [828, 275], [963, 74], [3924, 135]], "atoms_Å": "Si 0.000 0.000 0.000; Cl 0.314 -1.390 -1.447; Cl -0.054 1.843 -0.818; Cl -1.779 -0.417 0.887; O 1.205 0.009 1.077; H 1.383 -0.793 1.570"}}, {"species": "Me2C=CH2", "name": "isobutene", "formula": "C4H8", "smiles": "C=C(C)C", "spin": "singlet"}], "run_times": ["search over shapes, conformers and spins, with the learned potential OrbMol-v2, 3 runs (6 to 18 atoms): 18 to 84 s each on 4 vCPUs (AMD EPYC, Intel Xeon).", "PBE0-D3(BJ) relaxations and vibrations, in the DFT code (18 atoms): 314 s on 8 vCPUs (AMD EPYC).", "single points in four functionals, with PBE0's charges and bond orders, in the DFT code, 2 runs (18 atoms): 131 to 135 s each on 8 vCPUs (AMD EPYC).", "PBE0-D3(BJ) relaxations and vibrations, in the DFT code, 2 runs (6 to 12 atoms): 16 to 112 s each on 4 vCPUs (AMD EPYC).", "single points in four functionals, with PBE0's charges and bond orders, in the DFT code, 2 runs (6 to 12 atoms): 33 to 53 s each on 4 vCPUs (AMD EPYC).", "CCSD(T) in a triple-zeta basis, and MP2 in a quadruple-zeta one, in the DFT code, 2 runs (18 atoms): 709 to 748 s each on 16 vCPUs (AMD EPYC).", "CCSD(T) in a triple-zeta basis, and MP2 in a quadruple-zeta one, in the DFT code, 2 runs (6 to 12 atoms): 13 to 16 s each on 8 vCPUs (AMD EPYC).", "search for the saddle point, with the learned potential OrbMol-v2 (18 atoms): 339 s on 4 vCPUs (AMD EPYC).", "PBE0-D3(BJ) saddle search and vibrations, in the DFT code (18 atoms): 327 s on 8 vCPUs (Intel Xeon)."]}